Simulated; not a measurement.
{"formula": "Fe2Zn", "space_group": "Cmcm", "property": "Bader charges", "method": {"name": "r²SCAN, with Bader's analysis of the density", "program": "our DFT code", "known_error": "In our tests on over 100 crystals, our DFT code's and VASP's mean charges of an element differed by 0.01 e in the median, and by about 0.3 e at most, in perchlorates, where our DFT code's match a calculation with all the electrons."}, "notes": ["Sites are numbered by element in the order of the structure's list, and are given only where an element's atoms differ by 0.05 e or more.", "A Bader charge is not an oxidation state: in a salt it's usually smaller, and in an alloy it also counts how the atoms share the space.", "Our own script averages the atoms' charges, and gives any maximum of the density on a bond between two like atoms of a non-metal or metalloid to those atoms.", "Electrons between the atoms, as in an electride, count as an atom's unless the density has a maximum there.", "The remaining notes are on the crystal's structure and ground state.", "r²SCAN puts the magnetic metals Cr, Fe and Co too low in energy beside many of their compounds, so one that has been made can seem unstable, most of all where that element is among its competing phases.", "r²SCAN can give a metal moments that are too large, or that the real one lacks, and can choose the wrong order."], "values": {"mean_charges_e": {"Fe": 0.02, "Zn": -0.04}, "charges_of_unlike_sites_e": {"Fe1": -0.02, "Fe2": 0.06}, "mean_basin_volumes_Å3": {"Fe": 12.1, "Zn": 12.2}}, "structure": {"cell": {"a": 4.016, "b": 9.111, "c": 3.981}, "sites": [["Fe", "4c", 0, 0.0914, 0.25], ["Fe", "4c", 0, 0.7516, 0.25], ["Zn", "4c", 0, 0.4163, 0.25]], "relaxed_in": "r²SCAN", "starting_structure": "a calculated one from the Alexandria database"}, "ground_state": {"method": "r²SCAN", "program": "our DFT code", "energy_above_hull_meV_per_atom": 42, "magnetic_order": "ferromagnetic"}, "run_times": {"this_property": ["Our DFT code, r²SCAN single point with Bader charges (6 atoms, 1,152 k-points, spin-polarised): 50 s on 4 vCPUs (AMD EPYC)."]}}